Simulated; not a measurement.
{"formula": "Cr2GaC", "space_group": "P6_3/mmc", "property": "shifts of the vibrations at Γ with pressure", "method": {"name": "harmonic modes at Γ, from force constants by displacements in r²SCAN, in cells with 2% less and more volume, with the shape and atoms relaxed, in the same magnetic order", "program": "The DFT code, with our own scripts for the modes and their slopes", "known_error": "In our only test on a metal, Sb, the slope was nearly twice the measured one, while in 14 insulators without moments, half of 62 measured slopes, all under 10 cm⁻¹ per GPa, were met within 0.4."}, "notes": ["A Grüneisen parameter is −d ln ν/d ln V, and a slope is that times the frequency over the bulk modulus, both at zero pressure and 0 K.", "In our tests, two codes' Grüneisen parameters differed by up to 0.15 for lines above 170 cm⁻¹, and mostly by up to 0.4 for those from 90 to 150, and none under 90 was compared. For a line near 90 cm⁻¹ that pressure softens fast, they were −5.9 and −4.4.", "The k-points can move a metal's low modes far: in our tests a denser mesh raised one by half in one metal, and made a large imaginary one real in another.", "The remaining notes are on the crystal's structure and ground state.", "r²SCAN can give a metal moments that are too large, or that the real one lacks, and can choose the wrong order."], "caution": "Some of these results are doubtful; see the notes after them.", "values": {"highest_mode_slope_cm-1_per_GPa": 4.5, "highest_mode_gruneisen_parameter": 0.93, "least_gruneisen_parameter_of_modes_from_50_cm-1": 0.57, "modes": [{"frequency_cm-1": 89, "symmetry": "E2u", "allowed_in": "neither Raman nor infrared", "gruneisen_parameter": 2.2, "slope_cm-1_per_GPa": 1.3, "kinetic_energy_and_motion": "Cr 90%"}, {"frequency_cm-1": 93, "symmetry": "E2g", "allowed_in": "Raman", "gruneisen_parameter": 1.9, "slope_cm-1_per_GPa": 1.2, "kinetic_energy_and_motion": "Ga 99%"}, {"frequency_cm-1": 121, "symmetry": "E1u", "allowed_in": "infrared", "gruneisen_parameter": 2.0, "slope_cm-1_per_GPa": 1.7, "kinetic_energy_and_motion": "Ga 62%, Cr 34%"}, {"frequency_cm-1": 157, "symmetry": "B2u", "allowed_in": "neither Raman nor infrared", "gruneisen_parameter": 2.1, "slope_cm-1_per_GPa": 2.3, "kinetic_energy_and_motion": "Cr 90%"}, {"frequency_cm-1": 161, "symmetry": "B1g", "allowed_in": "neither Raman nor infrared", "gruneisen_parameter": 1.6, "slope_cm-1_per_GPa": 1.7, "kinetic_energy_and_motion": "Ga 89%"}, {"frequency_cm-1": 239, "symmetry": "A2u", "allowed_in": "infrared", "gruneisen_parameter": 1.96, "slope_cm-1_per_GPa": 3.2, "kinetic_energy_and_motion": "Ga 62%, Cr 33%"}, {"frequency_cm-1": 248, "symmetry": "E2g", "allowed_in": "Raman", "gruneisen_parameter": 1.0, "slope_cm-1_per_GPa": 1.7, "kinetic_energy_and_motion": "Cr 99%"}, {"frequency_cm-1": 250, "symmetry": "E1g", "allowed_in": "Raman", "gruneisen_parameter": 1.05, "slope_cm-1_per_GPa": 1.8, "kinetic_energy_and_motion": "Cr 100%"}, {"frequency_cm-1": 326, "symmetry": "A1g", "allowed_in": "Raman", "gruneisen_parameter": 1.17, "slope_cm-1_per_GPa": 2.6, "kinetic_energy_and_motion": "Cr 100%"}, {"frequency_cm-1": 333, "symmetry": "B1g", "allowed_in": "neither Raman nor infrared", "gruneisen_parameter": 1.24, "slope_cm-1_per_GPa": 2.8, "kinetic_energy_and_motion": "Cr 89%"}, {"frequency_cm-1": 612, "symmetry": "A2u", "allowed_in": "infrared", "gruneisen_parameter": 0.57, "slope_cm-1_per_GPa": 2.4, "kinetic_energy_and_motion": "C 89%; stretches Cr–C"}, {"frequency_cm-1": 621, "symmetry": "B2u", "allowed_in": "neither Raman nor infrared", "gruneisen_parameter": 0.73, "slope_cm-1_per_GPa": 3.1, "kinetic_energy_and_motion": "C 90%; stretches Cr–C"}, {"frequency_cm-1": 715, "symmetry": "E2u", "allowed_in": "neither Raman nor infrared", "gruneisen_parameter": 0.94, "slope_cm-1_per_GPa": 4.6, "kinetic_energy_and_motion": "C 90%; stretches Cr–C"}, {"frequency_cm-1": 715, "symmetry": "E1u", "allowed_in": "infrared", "gruneisen_parameter": 0.93, "slope_cm-1_per_GPa": 4.5, "kinetic_energy_and_motion": "C 90%; stretches Cr–C"}], "bulk_modulus_GPa": 147, "percent_change_of_axes_for_1_percent_of_volume": {"a": 0.33, "c": 0.35}}, "measured": ["Measured: bulk modulus 188 GPa (MAX phase)."], "structure": {"cell": {"a": 2.963, "c": 12.474}, "sites": [["Cr", "4f", "1/3", "2/3", 0.5834], ["Ga", "2c", "1/3", "2/3", 0.25], ["C", "2a", 0, 0, 0]], "relaxed_in": "r²SCAN", "starting_structure": "a calculated one from the Materials Project"}, "ground_state": {"method": "r²SCAN", "program": "dft", "energy_above_hull_meV_per_atom": 0, "magnetic_order": "antiferromagnetic"}, "notes_on_the_results": {"notes": ["If it's really a metal, free electrons largely hide the infrared lines.", "A separate calculation of its harmonic spectrum, by frozen waves, found no imaginary mode at its own wavevectors."]}, "run_times": {"this_property": ["r²SCAN relaxation in a fixed cell, 5 runs (8 atoms, 1,156 k-points, spin-polarised): from 12 s (1 step) to 25 s (3 steps) on 16 vCPUs (AMD EPYC), summing to 1.8 min.", "r²SCAN finite-difference Γ-point phonons with their ground state, 3 runs (8 atoms, 1,156 k-points, spin-polarised): 5.5 to 6.1 min each on 16 vCPUs (AMD EPYC), summing to 18 min.", "Together these used 5.2 vCPU-hours."]}}